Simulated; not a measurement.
{"formula": "Mg4Ag5Zn", "space_group": "P4/mmm", "property": "Bader charges", "method": {"name": "r²SCAN, with Bader's analysis of the density", "program": "our DFT code", "known_error": "In our tests on over 100 crystals, our DFT code's and VASP's mean charges of an element differed by 0.01 e in the median, and by about 0.3 e at most, in perchlorates, where our DFT code's match a calculation with all the electrons."}, "notes": ["Sites are numbered by element in the order of the structure's list, and are given only where an element's atoms differ by 0.05 e or more.", "A Bader charge is not an oxidation state: in a salt it's usually smaller, and in an alloy it also counts how the atoms share the space.", "Our own script averages the atoms' charges, and gives any maximum of the density on a bond between two like atoms of a non-metal or metalloid to those atoms.", "Electrons between the atoms, as in an electride, count as an atom's unless the density has a maximum there."], "values": {"mean_charges_e": {"Mg": 1.56, "Ag": -1.29, "Zn": 0.2}, "charges_of_unlike_sites_e": {"Ag1": -1.55, "Ag2": -1.56, "Ag3": -0.88}, "mean_basin_volumes_Å3": {"Mg": 6.2, "Ag": 27.1, "Zn": 14.3}}, "structure": {"cell": {"a": 3.276, "c": 16.281}, "sites": [["Mg", "2g", 0, 0, 0.1028], ["Mg", "2g", 0, 0, 0.3069], ["Ag", "1c", 0.5, 0.5, 0], ["Ag", "2h", 0.5, 0.5, 0.205], ["Ag", "2h", 0.5, 0.5, 0.4097], ["Zn", "1b", 0, 0, 0.5]], "relaxed_in": "r²SCAN", "starting_structure": "a calculated one from the Alexandria database"}, "ground_state": {"method": "r²SCAN", "program": "our DFT code", "energy_above_hull_meV_per_atom": 5, "magnetic_order": "none"}, "run_times": {"this_property": ["Our DFT code, r²SCAN single point with Bader charges (10 atoms, 484 k-points): 15 s on 4 vCPUs (AMD EPYC)."]}}